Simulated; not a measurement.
{"formula": "Sc3MgFe", "space_group": "Pmma", "property": "Bader charges", "method": {"name": "r²SCAN, with Bader's analysis of the density", "program": "our DFT code", "known_error": "In our tests on over 100 crystals, our DFT code's and VASP's mean charges of an element differed by 0.01 e in the median, and by about 0.3 e at most, in perchlorates, where our DFT code's match a calculation with all the electrons."}, "notes": ["Sites are numbered by element in the order of the structure's list, and are given only where an element's atoms differ by 0.05 e or more.", "A Bader charge is not an oxidation state: in a salt it's usually smaller, and in an alloy it also counts how the atoms share the space.", "Our own script averages the atoms' charges, and gives any maximum of the density on a bond between two like atoms of a non-metal or metalloid to those atoms.", "Electrons between the atoms, as in an electride, count as an atom's unless the density has a maximum there.", "The remaining notes are on the crystal's structure and ground state.", "r²SCAN puts the magnetic metals Cr, Fe and Co too low in energy beside many of their compounds, so one that has been made can seem unstable, most of all where that element is among its competing phases.", "r²SCAN can give a metal moments that are too large, or that the real one lacks, and can choose the wrong order."], "caution": "Some of these results are doubtful; see the notes after them.", "structure": {"cell": {"a": 8.961, "b": 3.136, "c": 7.582}, "sites": [["Sc", "2e", 0.25, 0, 0.0569], ["Sc", "4i", 0.045, 0, 0.714], ["Mg", "2f", 0.25, 0.5, 0.4209], ["Fe", "2b", 0, 0.5, 0]], "relaxed_in": "r²SCAN", "starting_structure": "a calculated one from the Alexandria database"}, "values": {"mean_charges_e": {"Sc": 1.05, "Mg": null, "Fe": -2.61}, "charges_of_unlike_sites_e": {"Sc1": 1.15, "Sc2": 1.0}, "mean_basin_volumes_Å3": {"Sc": 16.2, "Mg": 22.1, "Fe": 32.0}, "electrons_outside_the_atoms_per_formula_unit": null}, "ground_state": {"method": "r²SCAN", "program": "our DFT code", "energy_above_hull_meV_per_atom": 114, "magnetic_order": "antiferromagnetic"}, "notes_on_the_results": {"notes": ["The density has maxima away from the nuclei, whose 0.43 electrons per formula unit belong to no atom.", "Some are so faint that a small change of the density could remove them. Mg has −0.11 e with them and about −0.54 without, so its charge is not settled.", "The basins leave out 4% of the cell, where the density is under 0.001 electrons per bohr³ or belongs to no atom."]}, "run_times": {"this_property": ["Our DFT code, r²SCAN single point with Bader charges (10 atoms, 440 k-points, spin-polarised): 83 s on 16 vCPUs (AMD EPYC)."]}}